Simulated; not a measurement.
{"title": "C₂H₄(g) → C₂H₄*, at the two atoms of one dimer (bare Si and bare Si) on otherwise H-covered Si(001)-2×1", "sort": "addition to dangling bonds", "process": "epitaxy on Si from the vapour, or its doping, pretreatment or contamination", "equation": "C₂H₄(g) → C₂H₄*", "surface": "H-covered Si(001)-2×1: rows of dimers, eight to a cell. Each dangling bond bears H, except at the reacting site. The site is the two atoms of one dimer (Si and Si), which are bare. What it costs to uncover a site isn't counted. In the equation, * marks a group on the surface.", "molecules": ["ethylene"], "series": [{"series": "addition to dangling bonds, as the reaction changes (crystal: Si; face: (001)-2×1; cover of the other sites: H; at the two atoms of one dimer (bare Si and bare Si))", "what_changes": "the reaction", "here": "C₂H₄(g) → C₂H₄*"}, {"series": "addition to dangling bonds, as the cover of the other sites changes (reaction: C₂H₄(g) → C₂H₄*; crystal: Si; face: (001)-2×1; at the two atoms of one dimer (bare Si and bare Si))", "what_changes": "the cover of the other sites", "here": "H"}, {"series": "addition to dangling bonds, as the crystal changes (reaction: C₂H₄(g) → C₂H₄*; face: (001)-2×1; cover of the other sites: H; site: the two atoms of one dimer)", "what_changes": "the crystal", "here": "Si, at the two atoms of one dimer (bare Si and bare Si)"}, {"series": "addition to dangling bonds, as the face changes (reaction: C₂H₄(g) → C₂H₄*; crystal: Si; cover of the other sites: H)", "what_changes": "the face", "here": "(001)-2×1, at the two atoms of one dimer (bare Si and bare Si)"}, {"series": "addition to dangling bonds, as the site's atoms change (reaction: C₂H₄(g) → C₂H₄*; crystal: Si; face: (001)-2×1; cover of the other sites: H; site: the two atoms of one dimer)", "what_changes": "the site's atoms", "here": "at the two atoms of one dimer (bare Si and bare Si)"}], "method": {"slab": "The slab has 7 atomic layers, and was built at the bulk's r²SCAN+rVV10 lattice constants. Its lowest two layers are held, as is the underside's ending of H. The top's reconstruction and cover were chosen, and weren't tested against others. For this record DFT relaxed all but the 64 held atoms of the slab's 158 (Si₁₁₂H₄₆), in a periodic cell of 15.37 by 15.37 Å at 90° (2.36 nm²) that is 25 Å high.", "dft": "Plane-wave PAW DFT in our DFT code, with a cutoff of 510 eV (around which the plane waves fade out), the single k-point (0.25, 0.25), Gaussian smearing of 0.02 eV and a dipole correction. Each gas is one molecule in a box, at the same cutoff. Structures were converged on r²SCAN+rVV10's own forces, to 0.03 eV/Å unless a doubt says otherwise, by our optimiser, in which a learned potential only chooses the next point. Each energy is then a single point with a search for lower electronic states, magnetic ones included. The values in HSE06-D3(BJ), rev-vdW-DF2 and RPBE are such single points on r²SCAN+rVV10's structures, and not those methods' own minima or saddles. RPBE has no dispersion term, so can put a state that dispersion binds, as it does a large adsorbed molecule, far too high.", "search": "Paths were searched with the potential PET-MAD (PET-MAD-S 1.6, learned from r²SCAN without spin), with D3(BJ) added. From 1 choice of reacting atoms it relaxed 96 poses with the bonds half made, tried to climb from 2 of them to saddles, and drove the bonds from 10 other starts, and found 10 paths, repeats included. 3 of the lowest paths were then tried in DFT. The record gives one that runs downhill from the gas if there is one, and otherwise the lowest, preferring those without side reactions. Each saddle has a negative curvature in DFT, and was followed down on both sides. A lower path, or another reaction altogether, may exist. Any barrier between the gas and the path's start wasn't searched for in DFT.", "clusters": "A value “on a cluster” is the slab's in HSE06-D3(BJ), plus the named method's less HSE06-D3(BJ)'s on C2H16Si9, which is cut from each structure around the reacting atoms, with H on its 12 cut bonds. A gas is its own cluster. Those runs are our DFT code's, all-electron and scalar-relativistic, with the functionals in x2c-TZVPPall with added diffuse functions, and with no counterpoise correction. CCSD(T) is on restricted Hartree–Fock orbitals, with a frozen core and frozen natural orbitals, in x2c-TZVPPall, and MP2 adds the step to x2c-QZVPPall with diffuse functions, without extrapolating. Whatever the cluster leaves out, such as most of a molecule's binding by dispersion, stays the hybrid's. As a test of the cut, the change from r²SCAN+rVV10 to HSE06-D3(BJ) in the reaction energy differs by 0.04 eV between cluster and slab, or 2% of that value.", "zero_point_terms": "They are harmonic, from the vibrations of 12 atoms at and around the reacting bonds, with all the others held. Each is for r²SCAN+rVV10's own states, and needn't suit a method whose value is between others.", "warnings": "The optimiser's points go through the program's interface for dynamics, which can warn of a trajectory's energy whenever the search jumps to an unrelated structure. A real change of electronic state at a given structure shows against its single point, and is then listed as a doubt."}, "known_errors": ["This sort of step missed our check against measurements. Against the measured activation energy of acetylene's sticking on Si(001), with zero-point terms added and the lowest of our mechanisms, r²SCAN+rVV10 was 0.50 eV too low (311% of its size). On the same structures the error was 0.48 eV (302%) in HSE06-D3(BJ), 0.41 eV (255%) in rev-vdW-DF2, 0.01 eV (6%) in RPBE. An apparent activation energy of sticking is only a rough measure of the saddle's energy from the gas.", "In 94 random steps of this kind, a second search with two to four times the tries found a path more than 0.1 eV lower, or one with no barrier, in 6, where barriers averaged 1.0 eV. Six slower ones hadn't ended, and neither search can find a mechanism that wasn't among its routes.", "On our structures, mostly of non-metals, VASP's single points repeated 133 of r²SCAN+rVV10's barriers to 0.008 eV on average (1% of their mean size), and 159 reaction energies to 0.012 eV (1%). A finer k-mesh moved such values by under 0.01 eV on average (under 1%), and by 0.17 eV at most.", "Energies are electronic ones, extrapolated to no smearing, with no zero-point, thermal or entropy terms and no spin–orbit coupling. They hold for this slab and coverage, and the slab's size wasn't varied for this case."], "reacting_bonds": {"site_and_mechanism": "one C atom bonds to each site", "bonds_to_form": ["C159–Si11", "C160–Si12"]}, "outcome": "One saddle was found on the path.", "values": [{"quantity": "barrier", "definition": "The energy of the saddle less that of the path's start.", "eV": {"r²SCAN+rVV10": 0.07, "CCSD(T) on a cluster": 0.16, "HSE06-D3(BJ)": 0.09, "rev-vdW-DF2": 0.1, "RPBE": 0.04, "ωB97M-V on a cluster": 0.19}, "agreement": "The slab's 3 methods with dispersion span 0.03 eV.", "zero_point_term_to_add_eV": {"r²SCAN+rVV10": -0.01}}, {"quantity": "saddle's energy from the gas", "definition": "The energy of the saddle less that of the reactants apart. It's negative where the saddle lies below the gas's level.", "eV": {"r²SCAN+rVV10": -0.6, "CCSD(T) on a cluster": -0.34, "HSE06-D3(BJ)": -0.6, "rev-vdW-DF2": -0.52, "RPBE": -0.04, "ωB97M-V on a cluster": -0.47}, "agreement": "The slab's 3 methods with dispersion agree on the sign, and span 0.08 eV, or 13% of r²SCAN+rVV10's value. RPBE, without dispersion, has the same sign as r²SCAN+rVV10.", "zero_point_term_to_add_eV": {"r²SCAN+rVV10": 0.05}}, {"quantity": "reverse barrier", "definition": "The energy of the saddle less that of the path's end.", "eV": {"r²SCAN+rVV10": 1.82, "CCSD(T) on a cluster": 1.94, "HSE06-D3(BJ)": 1.87, "rev-vdW-DF2": 1.65, "RPBE": 1.67, "ωB97M-V on a cluster": 1.97}, "agreement": "The slab's 3 methods with dispersion span 0.22 eV, or 12% of r²SCAN+rVV10's value.", "zero_point_term_to_add_eV": {"r²SCAN+rVV10": -0.04}}, {"quantity": "adsorption energy", "definition": "The energy of the path's start less that of the reactants apart. It's negative where the gas binds, before it reacts. Only places near the reacting sites were searched.", "eV": {"r²SCAN+rVV10": -0.67, "CCSD(T) on a cluster": -0.5, "HSE06-D3(BJ)": -0.7, "rev-vdW-DF2": -0.61, "RPBE": -0.08, "ωB97M-V on a cluster": -0.66}, "agreement": "The slab's 3 methods with dispersion agree on the sign, and span 0.09 eV, or 13% of r²SCAN+rVV10's value. RPBE, without dispersion, has the same sign as r²SCAN+rVV10.", "zero_point_term_to_add_eV": {"r²SCAN+rVV10": 0.06}}, {"quantity": "reaction energy", "definition": "The energy of the path's end less that of the reactants apart. It's negative where the step releases energy. The product is the minimum in which this path ends, and may not be the lowest.", "eV": {"r²SCAN+rVV10": -2.42, "CCSD(T) on a cluster": -2.28, "HSE06-D3(BJ)": -2.47, "rev-vdW-DF2": -2.17, "RPBE": -1.71, "ωB97M-V on a cluster": -2.44}, "agreement": "The slab's 3 methods with dispersion agree on the sign, and span 0.30 eV, or 12% of r²SCAN+rVV10's value. RPBE, without dispersion, has the same sign as r²SCAN+rVV10.", "zero_point_term_to_add_eV": {"r²SCAN+rVV10": 0.1}}], "rate_constants": {"about": "log₁₀ of rates in s⁻¹ over one saddle at one site, by harmonic transition-state theory. Each takes its method's energies, and r²SCAN+rVV10's quantum vibrations of the atoms that the zero-point terms cover, with those under 50 cm⁻¹ raised to that. The spread is that of the methods with dispersion. It isn't the whole error, since tunnelling, other paths, anharmonic motion and the other atoms' entropy are left out. None is given where a barrier is too low for the theory, or from a molecule that the method binds by under 3kT. They haven't been checked against measurements, and aren't rates of growth or etching.", "tables": [{"of": "From the gas over the saddle. It's for a free site and an ideal gas at 1 Torr, and holds while adsorbed molecules mostly desorb again. None is given where they would mostly fill the site.", "rates": [{"celsius": 400, "log10_per_second": {"r²SCAN+rVV10": null, "CCSD(T) on a cluster": 3.7, "HSE06-D3(BJ)": null, "rev-vdW-DF2": null, "RPBE": 1.5, "ωB97M-V on a cluster": 4.7}}, {"celsius": 600, "log10_per_second": {"r²SCAN+rVV10": null, "CCSD(T) on a cluster": 3.4, "HSE06-D3(BJ)": null, "rev-vdW-DF2": 4.4, "RPBE": 1.7, "ωB97M-V on a cluster": 4.1}}, {"celsius": 800, "log10_per_second": {"r²SCAN+rVV10": 4.4, "CCSD(T) on a cluster": 3.2, "HSE06-D3(BJ)": 4.4, "rev-vdW-DF2": 4.0, "RPBE": 1.8, "ωB97M-V on a cluster": 3.8}, "spread_in_decades": 1.2}, {"celsius": 1000, "log10_per_second": {"r²SCAN+rVV10": 4.1, "CCSD(T) on a cluster": 3.1, "HSE06-D3(BJ)": 4.1, "rev-vdW-DF2": 3.8, "RPBE": 1.9, "ωB97M-V on a cluster": 3.6}, "spread_in_decades": 1.0}]}, {"of": "From the path's start over the saddle. The molecule can desorb instead, so this doesn't rank gases by how readily they react.", "rates": [{"celsius": 400, "log10_per_second": {"r²SCAN+rVV10": 11.8, "CCSD(T) on a cluster": 11.1, "HSE06-D3(BJ)": 11.6, "rev-vdW-DF2": 11.6, "RPBE": null, "ωB97M-V on a cluster": 10.9}, "spread_in_decades": 0.9}, {"celsius": 600, "log10_per_second": {"r²SCAN+rVV10": 11.9, "CCSD(T) on a cluster": 11.4, "HSE06-D3(BJ)": 11.8, "rev-vdW-DF2": 11.8, "RPBE": null, "ωB97M-V on a cluster": 11.2}, "spread_in_decades": 0.7}, {"celsius": 800, "log10_per_second": {"r²SCAN+rVV10": 12.0, "CCSD(T) on a cluster": 11.6, "HSE06-D3(BJ)": 11.9, "rev-vdW-DF2": 11.9, "RPBE": null, "ωB97M-V on a cluster": 11.4}, "spread_in_decades": 0.6}, {"celsius": 1000, "log10_per_second": {"r²SCAN+rVV10": 12.0, "CCSD(T) on a cluster": 11.7, "HSE06-D3(BJ)": 12.0, "rev-vdW-DF2": 11.9, "RPBE": null, "ωB97M-V on a cluster": 11.6}, "spread_in_decades": 0.4}]}, {"of": "Backwards from the path's end over the saddle.", "rates": [{"celsius": 400, "log10_per_second": {"r²SCAN+rVV10": 0.1, "CCSD(T) on a cluster": -0.9, "HSE06-D3(BJ)": -0.3, "rev-vdW-DF2": 1.3, "RPBE": 1.2, "ωB97M-V on a cluster": -1.1}, "spread_in_decades": 2.4}, {"celsius": 600, "log10_per_second": {"r²SCAN+rVV10": 3.2, "CCSD(T) on a cluster": 2.5, "HSE06-D3(BJ)": 2.9, "rev-vdW-DF2": 4.2, "RPBE": 4.1, "ωB97M-V on a cluster": 2.3}, "spread_in_decades": 1.9}, {"celsius": 800, "log10_per_second": {"r²SCAN+rVV10": 5.2, "CCSD(T) on a cluster": 4.6, "HSE06-D3(BJ)": 4.9, "rev-vdW-DF2": 6.0, "RPBE": 5.9, "ωB97M-V on a cluster": 4.5}, "spread_in_decades": 1.5}, {"celsius": 1000, "log10_per_second": {"r²SCAN+rVV10": 6.5, "CCSD(T) on a cluster": 6.0, "HSE06-D3(BJ)": 6.3, "rev-vdW-DF2": 7.2, "RPBE": 7.1, "ωB97M-V on a cluster": 5.9}, "spread_in_decades": 1.3}]}]}, "notes": ["In the potential, 5 of the 10 paths that were found reached the product with no saddle.", "HSE06-D3(BJ)'s values, and those on a cluster that build on them, are less sure, since the program warned of the surface before the step (dispersion reference change)."], "states": {"about": "All of these are r²SCAN+rVV10's, unless a key names another method. An atom's number is its place in the cell, and a bonded neighbour is any atom within about 1.3 times the sum of the covalent radii, which at a saddle can be a mere contact. Energies count from the surface before the step, with any arriving gas far away. An imaginary wavenumber is from DFT's curvature along a direction that the optimiser's model gave, so its size is a lower limit. Stiff vibrations are the harmonic ones above 1300 cm⁻¹, of the atoms around the reacting bonds alone. Bader's charges are left out where their basins were doubtful, and on a slab with covalent bonds between like atoms, where their signs can mislead. Löwdin's are on another scale, and are too positive by the electrons that their orbitals miss, as their mean shows. A slab's gap and edges are those of the whole thin slab at its k-points, surface states and underside included, so they aren't the material's own. Those points omit Γ, so they can overstate even the slab's gap, and serve only to compare states. Where a molecule has no bound empty level, its LUMO is a state of its box. The dipole is the whole cell's, and is positive where its positive end is on top.", "in_order": [{"state": "the surface before the step", "is": "a minimum", "bonded_neighbours_Å": {"Si11": "Si12 2.30, Si23 2.38, Si27 2.38", "Si12": "Si11 2.30, Si28 2.33, Si24 2.33"}, "loewdin_charges_e": {"Si11": -0.14, "Si12": 0.22, "mean of all atoms": 0.04}, "gap_eV": {"r²SCAN+rVV10": 1.17, "HSE06-D3(BJ)": 1.56}, "band_edges_from_the_vacuum_eV": {"r²SCAN+rVV10": {"highest_filled": -5.15, "lowest_empty": -3.97}, "HSE06-D3(BJ)": {"highest_filled": -5.33, "lowest_empty": -3.77}}, "dipole_e_Å": 0.14}, {"state": "the arriving gas", "is": "a molecule of C₂H₄", "stiff_vibrations_per_cm": [1384, 1472, 1683, 3119, 3139, 3196, 3226], "bonded_neighbours_Å": {"C159": "H161 1.08, H162 1.08, C160 1.32", "C160": "H164 1.08, H163 1.08, C159 1.32"}, "loewdin_charges_e": {"C159": -0.29, "C160": -0.29, "mean of all atoms": 0.04}, "homo_lumo_gap_eV": {"r²SCAN+rVV10": 6.24, "HSE06-D3(BJ)": 7.1}}, {"state": "the path's start", "is": "a minimum", "energy_eV": -0.67, "lengths_Å": {"C159–Si11": 3.29, "C160–Si12": 2.28}, "stiff_vibrations_per_cm": [1449, 1546, 3131, 3132, 3216, 3240], "bonded_neighbours_Å": {"Si11": "Si27 2.40, Si23 2.40, Si12 2.51", "Si12": "C159 2.18, C160 2.28, Si24 2.35, Si28 2.36, Si11 2.51", "C159": "H162 1.08, H161 1.08, C160 1.38, Si12 2.18", "C160": "H164 1.08, H163 1.08, C159 1.38, Si12 2.28"}, "loewdin_charges_e": {"Si11": -0.19, "Si12": 0.31, "C159": -0.28, "C160": -0.24, "mean of all atoms": 0.04}, "gap_eV": {"r²SCAN+rVV10": 1.44, "HSE06-D3(BJ)": 1.96}, "dipole_e_Å": 0.47, "other_bonds_since_the_reactants": "Si12–C159 formed"}, {"state": "the saddle", "is": "a saddle", "energy_eV": -0.6, "lengths_Å": {"C159–Si11": 2.9, "C160–Si12": 2.09}, "imaginary_wavenumber_per_cm": 149, "stiff_vibrations_per_cm": [1448, 1515, 3120, 3149, 3210, 3248], "bonded_neighbours_Å": {"Si11": "Si23 2.38, Si27 2.38, Si12 2.46", "Si12": "C160 2.09, C159 2.31, Si24 2.36, Si28 2.36, Si11 2.46", "C159": "H162 1.08, H161 1.08, C160 1.40, Si12 2.31", "C160": "H164 1.08, H163 1.08, C159 1.40, Si12 2.09"}, "loewdin_charges_e": {"Si11": -0.21, "Si12": 0.35, "C159": -0.21, "C160": -0.38, "mean of all atoms": 0.04}, "gap_eV": {"r²SCAN+rVV10": 1.31, "HSE06-D3(BJ)": 1.74}, "dipole_e_Å": 0.52}, {"state": "the path's end", "is": "a minimum", "energy_eV": -2.42, "lengths_Å": {"C159–Si11": 1.93, "C160–Si12": 1.93}, "stiff_vibrations_per_cm": [1423, 1433, 3034, 3042, 3079, 3100], "bonded_neighbours_Å": {"Si11": "C159 1.93, Si23 2.34, Si27 2.34, Si12 2.36", "Si12": "C160 1.93, Si28 2.34, Si24 2.34, Si11 2.36", "C159": "H162 1.09, H161 1.09, C160 1.56, Si11 1.93", "C160": "H163 1.09, H164 1.09, C159 1.56, Si12 1.93"}, "loewdin_charges_e": {"Si11": 0.29, "Si12": 0.29, "C159": -0.51, "C160": -0.51, "mean of all atoms": 0.04}, "gap_eV": {"r²SCAN+rVV10": 1.98, "HSE06-D3(BJ)": 2.43}, "dipole_e_Å": 0.39}]}, "structures": {"about": "Positions in Å of the reacting groups and the atoms that hold them, with the vacuum along +z. The slab is periodic in its plane, so two bonded atoms may be printed a cell apart. The minima and saddles are r²SCAN+rVV10's.", "the path's start": "Si11 8.20 7.69 15.32; Si12 10.66 7.68 14.81; Si23 7.82 5.86 13.81; Si24 11.39 5.73 13.72; Si27 7.82 9.52 13.81; Si28 11.39 9.64 13.72; C159 11.05 7.68 16.96; C160 12.30 7.70 16.39; H161 10.60 6.75 17.29; H162 10.58 8.59 17.30; H163 12.85 6.78 16.21; H164 12.83 8.63 16.22", "the saddle": "Si11 8.23 7.69 15.23; Si12 10.66 7.69 14.82; Si23 7.82 5.83 13.79; Si24 11.40 5.73 13.72; Si27 7.82 9.54 13.79; Si28 11.40 9.65 13.72; C159 10.43 7.67 17.12; C160 11.74 7.69 16.61; H161 9.95 6.75 17.41; H162 9.93 8.58 17.42; H163 12.32 6.78 16.61; H164 12.30 8.62 16.63", "the path's end": "Si11 8.43 7.69 14.92; Si12 10.79 7.69 14.92; Si23 7.77 5.75 13.78; Si24 11.45 5.75 13.78; Si27 7.77 9.62 13.78; Si28 11.45 9.62 13.78; C159 8.83 7.68 16.81; C160 10.39 7.69 16.81; H161 8.42 6.80 17.31; H162 8.41 8.56 17.32; H163 10.80 6.82 17.32; H164 10.79 8.58 17.31"}, "run_times": ["relaxations with the learned potential PET-MAD and D3(BJ) (158 atoms): 36 s on 8 vCPUs (Intel Xeon).", "search for the step's paths with the learned potential PET-MAD and D3(BJ) (164 atoms): 1,216 s on 16 vCPUs (AMD EPYC).", "r²SCAN+rVV10 relaxation in our DFT code, with the learned potential PET-MAD choosing the steps, 2 runs (158 to 164 atoms): 59 to 88 s each on 16 vCPUs (AMD EPYC).", "r²SCAN+rVV10 single point in our DFT code, with a search for lower electronic states, 5 runs (158 to 164 atoms): 90 to 263 s each on 16 vCPUs (AMD EPYC, Intel Xeon).", "r²SCAN+rVV10 relaxation of a molecule in our DFT code, with the learned potential PET-MAD choosing the steps (6 atoms): 15 s on 8 vCPUs (AMD EPYC).", "r²SCAN+rVV10 single point of a molecule in our DFT code, with a search for lower electronic states (6 atoms): 28 s on 8 vCPUs (AMD EPYC).", "r²SCAN+rVV10 search for saddles and their ends in our DFT code, with the learned potential PET-MAD choosing the steps (164 atoms): 1,145 s on 16 vCPUs (AMD EPYC).", "rev-vdW-DF2 single point of a molecule in our DFT code, with a search for lower electronic states (6 atoms): 9 s on 8 vCPUs (AMD EPYC).", "RPBE single point of a molecule in our DFT code, with a search for lower electronic states (6 atoms): 5 s on 8 vCPUs (AMD EPYC).", "HSE06-D3(BJ) single point of a molecule in our DFT code, with a search for lower electronic states (6 atoms): 13 s on 8 vCPUs (AMD EPYC).", "rev-vdW-DF2 single point in our DFT code, with a search for lower electronic states (158 atoms): 59 s on 16 vCPUs (AMD EPYC).", "RPBE single point in our DFT code, with a search for lower electronic states (158 atoms): 40 s on 16 vCPUs (AMD EPYC).", "HSE06-D3(BJ) single point in our DFT code, with a search for lower electronic states (158 atoms): 22 s on one H200.", "rev-vdW-DF2 single points on 3 structures in our DFT code, with a search for lower electronic states (164 atoms): 195 s on 16 vCPUs (AMD EPYC).", "RPBE single points on 3 structures in our DFT code, with a search for lower electronic states (164 atoms): 140 s on 16 vCPUs (AMD EPYC).", "HSE06-D3(BJ) single points on 3 structures in our DFT code, with a search for lower electronic states (164 atoms): 4,166 s on 16 vCPUs (Intel Xeon).", "r²SCAN+rVV10 force constants by finite differences in our DFT code, 4 runs (158 to 164 atoms): 404 to 1,261 s each on 16 vCPUs (AMD EPYC).", "r²SCAN+rVV10 force constants by finite differences in our DFT code (6 atoms): 66 s on 8 vCPUs (AMD EPYC).", "single points of a molecule or a capped cluster in HSE06-D3(BJ), ωB97M-V, r²SCAN+rVV10, in a triple-zeta basis, in our DFT code, 5 runs (6 to 27 atoms): 3 to 53 s each on 8 vCPUs (AMD EPYC).", "CCSD(T) of a molecule or a capped cluster in a triple-zeta basis, with MP2 in a quadruple-zeta one, in our DFT code, 4 runs (21 to 27 atoms): 63 to 467 s each on 32 vCPUs (AMD EPYC, Intel Xeon).", "CCSD(T) of a molecule or a capped cluster in a triple-zeta basis, with MP2 in a quadruple-zeta one, in our DFT code (6 atoms): 5 s on 8 vCPUs (AMD EPYC)."]}